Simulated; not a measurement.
{"formula": "HfZrO4", "space_group": "Cmmm", "property": "a dopant's or impurity's charge states, levels and formation energy", "of": {"defect": "F on O's site", "site": ["O", "4g", 0.3043, 0, 0]}, "series": ["Guests on O's site in HfZrO4 (Cmmm)", "F on O's site in different crystals"], "results": {"r²SCAN": {"method": {"name": "r²SCAN supercell at one k-point, searched from several starting structures in PBEsol, corrected for its size, and set against HSE06's band edges, with the energies of the states that are stable or nearly so from a larger supercell of 144 atoms", "program": "VASP 6.6.1 for the supercells and the alignment of the band edges, and our DFT code for the host's permittivities, gap in HSE06 and competing phases, with our own scripts for the search, the relaxations and the size correction", "known_error": "As it's run here, 16 levels of single donors were 0.12 eV from measured ones on average, or 39% of their mean depth. It gave no value for 4 more, which may be the harder ones. The tests of the method as it's run here weren't blind: the calculation, and our rules for which values count, were refined after results on those cases had been seen, though nothing was fitted to them. With earlier builds and no larger supercell, a blind test missed our pass mark on 20 donors, whose depths were 0.15 eV from measured ones on average (75% of the mean depth). Formation energies were checked only for 8 interstitial 3d metals in Si, and were 0.43 eV (16%) from measured ones on average, and mostly too low.", "formation_energies": "They are VASP's, all lowered by 0.10 eV, which is our DFT code's difference from it on single points at a charge of +1, each with its own elements. That is because VASP's PAW files here are lighter."}, "values": {"host_band_gap_in_HSE06_eV": 5.3, "stable_charges": [1, 0], "further_charges_may_be_stable": true, "transition_levels": [{"charges": "+1/0", "rests_on": "the carrier's orbital in the distorted cell without it, which avoids self-interaction", "above_valence_band_eV": 4.67, "below_conduction_band_eV": 0.63, "kind": "electron localised at the defect"}], "formation_energy_with_fermi_level_at_valence_band_top_eV": {"+1": -4.07, "0": 0.6, "-1": 5.94}, "formation_energy_with_fermi_level_in_mid_gap_eV": -1.42, "growth_for_these_energies": {"favours_the_defect": "most", "chemical_potentials_from_elements_at_0_K_eV": {"F": -4.97, "O": -5.42}, "in_equilibrium_with": ["the phases into which the crystal would decompose, in its place", "solid ZrO (structure by analogy)", "solid ZrO₂ from the Materials Project", "solid ZrF₄ from the Materials Project"]}, "unpaired_electrons": {"+1": 0, "0": 1}, "capture_of_a_carrier": {"charge_before": 0, "captures": "hole", "zero_phonon_line_eV": 4.67, "relaxation_energy_eV": 0.91, "mean_phonon_energy_meV": 78, "huang_rhys_factor": 11.6, "classical_barrier_to_nonradiative_capture_eV": 3.9, "emission_peak_if_radiative_eV": 3.76, "emission_width_at_300_K_eV": 0.66}}, "bader_charges": {"method": "Bader's partition of r²SCAN's density in our DFT code, on VASP's structures and spins, in units of e. They are usually much smaller than formal charges.", "by_the_cell's_charge": {"+1": {"guest": -0.82, "atom_that_it_replaces": -1.36, "nearest_neighbours": [{"element": "Hf", "count": 1, "mean_charge": 2.75, "in_the_perfect_crystal": 2.75}, {"element": "Zr", "count": 2, "mean_charge": 2.71, "in_the_perfect_crystal": 2.72}]}}}, "second_code": {"method": "Our DFT code repeated the stable states in r²SCAN as single points on VASP's structures and spins, with its own PAW files and its own energies of the elements. It then searched each for a lower electronic state, with the spin free and the atoms held. The structures, the band edges, any change in a larger supercell and any hydrogen-like estimate are taken from the first calculation, so those aren't checked. For a localised carrier only the closed shell at its structure was repeated, since its energy is taken from that.", "levels_above_valence_band": {"(+1/0)": {"VASP_eV": 4.67, "dft_eV": 4.72, "difference_as_percent_of_the_gap": 1.0}}, "formation_energy_from_the_elements_in_mid_gap": {"VASP_eV": -0.86, "dft_eV": -0.97, "difference_as_percent": -11.9}, "search_by_charge": {"+1": "It found no state more than 0.05 eV lower."}}}, "HSE06": {"method": {"name": "HSE06 supercell at one k-point, with the atoms relaxed from where r²SCAN left them after a search in PBEsol, and corrected for its size, with r²SCAN's changes of energy in a larger supercell of 144 atoms", "program": "Our DFT code, after the semilocal runs in VASP 6.6.1, with our own scripts for the search, the relaxations and the size correction", "known_error": "As it's run here, 19 levels of single donors were 0.10 eV from measured ones on average, or 32% of their mean depth. It gave no value for 1 more, which may be the harder ones. The tests of the method as it's run here weren't blind: the calculation, and our rules for which values count, were refined after results on those cases had been seen, though nothing was fitted to them. With an earlier build of VASP, no larger supercell and the atoms held, a blind test missed our pass mark on 20 donors, whose depths were 0.13 eV from measured ones on average (59% of the mean depth)."}, "values": {"host_band_gap_eV": 5.36, "stable_charges": [1, 0, -1], "further_charges_may_be_stable": true, "transition_levels": [{"charges": "+1/0", "above_valence_band_eV": 5.11, "below_conduction_band_eV": 0.25}, {"charges": "0/-1", "above_valence_band_eV": 5.25, "below_conduction_band_eV": 0.1}], "capture_of_a_carrier": {"charge_before": 0, "captures": "hole", "zero_phonon_line_eV": 5.11, "relaxation_energy_eV": 0.97, "mean_phonon_energy_meV": 79, "huang_rhys_factor": 12.3, "classical_barrier_to_nonradiative_capture_eV": 4.44, "emission_peak_if_radiative_eV": 4.14, "emission_width_at_300_K_eV": 0.68}}}, "DD-RSH-CAM": {"method": {"name": "DD-RSH-CAM supercell at one k-point, with the atoms relaxed from where r²SCAN left them after a search in PBEsol, and corrected for its size, with r²SCAN's changes of energy in a larger supercell of 144 atoms", "program": "Our DFT code, after the semilocal runs in VASP 6.6.1, with our own scripts for the search, the relaxations and the size correction", "known_error": "As it's run here, 20 levels of single donors were 0.15 eV from measured ones on average, or 50% of their mean depth, and mostly too deep. The tests of the method as it's run here weren't blind: the calculation, and our rules for which values count, were refined after results on those cases had been seen, though nothing was fitted to them. With an earlier build of VASP, no larger supercell and the atoms held, a blind test missed our pass mark on 17 donors, whose depths were 0.19 eV from measured ones on average (79% of the mean depth)."}, "values": {"host_band_gap_eV": 6.52, "stable_charges": [1, 0, -1], "further_charges_may_be_stable": true, "transition_levels": [{"charges": "+1/0", "above_valence_band_eV": 5.88, "below_conduction_band_eV": 0.65}, {"charges": "0/-1", "above_valence_band_eV": 6.16, "below_conduction_band_eV": 0.36}], "capture_of_a_carrier": {"charge_before": 0, "captures": "hole", "zero_phonon_line_eV": 5.88, "relaxation_energy_eV": 0.97, "mean_phonon_energy_meV": 79, "huang_rhys_factor": 12.3, "classical_barrier_to_nonradiative_capture_eV": 6.18, "emission_peak_if_radiative_eV": 4.9, "emission_width_at_300_K_eV": 0.68}}}}, "formation_energy_from_the_elements_in_mid_gap": {"about": "The guest comes from its element at 0 K, and any atom that it replaces returns to its own, so no compound limits their chemical potentials. The Fermi level is in the middle of HSE06's gap, and each method has its own lowest charge there. The elements have r²SCAN's structures and magnetic orders in each method, but for weak moments and moves worth under 0.05 eV, and any change that r²SCAN found in a larger supercell is added in each. Unless it's noted otherwise, the r²SCAN and rev-vdW-DF2 values are VASP's, shifted by our DFT code's difference from it on single points in r²SCAN. The HSE06 value comes from the same code and supercells as its levels, with no dispersion forces. The rev-vdW-DF2 value comes from single points in VASP on r²SCAN's structures and spins, at each charge within 0.5 eV of the lowest in r²SCAN. HSE06's and rev-vdW-DF2's formation energies haven't been checked against measurements.", "r²SCAN": {"program": "VASP, shifted towards our DFT code", "charge": 1, "energy_eV": -0.97}, "HSE06": {"program": "our DFT code", "charge": 1, "energy_eV": -1.01, "by_charge_with_fermi_level_at_valence_band_top_eV": {"+1": -3.69, "0": 1.42, "−1": 6.67}}, "rev-vdW-DF2": {"program": "VASP, shifted towards our DFT code", "charge": 1, "energy_eV": -0.75}, "agreement": {"on_the_sign": "they agree", "spread_eV": 0.26, "spread_as_percent_of_the_mean_size": 29}}, "explaining_quantities": {"about": "These are for the first supercell, and the charges that came out stable, except those whose energy is only an estimate. Each functional relaxes from the last one's structure, and stops once it's predicted to gain under 8 meV more (16 in r²SCAN, after its first step), so distances may be a few hundredths of an Å off its own minimum, or still the last one's. One k-point can split bonds that should be equal, by as much as 6% for a soft centre in a narrow gap, and so a splitting of that size doesn't show a real distortion. A guest's move off its site may be false too. Orbitals are Kohn–Sham ones at the supercell's one k-point, which misses the band edges, and count from that functional's own valence-band top with no correction for the cell's charge, so they aren't transition levels. The nearest atoms needn't all be bonded.", "host_band_edges_on_r²SCAN's_structure_with_the_mean_potentials_aligned": {"r²SCAN": {"valence_band_top_eV": 0.0, "conduction_band_bottom_eV": 4.17}, "HSE06": {"valence_band_top_eV": -0.7, "conduction_band_bottom_eV": 4.59}}, "host_static_permittivity_in_r²SCAN_principal_values": [27.3, 30.3, 32.2], "r²SCAN": {"moments_and_shares": "within VASP's atomic spheres", "nearest_atoms_of_the_replaced_atom_Å": {"Hf": [2.08], "Zr": [2.11, 2.11]}, "by_charge": {"+1": {"no_atom_moved_in_this_functional": true, "nearest_atoms_Å": {"Hf": [2.21], "Zr": [2.27, 2.27], "O": [2.7]}, "guest_off_its_site_Å": 0.02, "largest_move_of_a_host_atom_Å": 0.16, "the_cell's_moment_μB": 0, "highest_filled_orbital": {"eV": -0.17, "percent_on_the_guest": 0}, "lowest_empty_orbital": {"eV": 4.31, "percent_on_the_guest": 0}}, "0": {"nearest_atoms_Å": {"Hf": [2.18], "Zr": [2.26, 2.3]}, "guest_off_its_site_Å": 0.05, "largest_move_of_a_host_atom_Å": 0.16, "percent_of_the_trapped_carrier_on_the_guest": 1}}}, "HSE06": {"moments_and_shares": "Hirshfeld's and Voronoi's, in our DFT code", "nearest_atoms_of_the_replaced_atom_Å": {"Hf": [2.09], "Zr": [2.1, 2.1]}, "by_charge": {"+1": {"no_atom_moved_in_this_functional": true, "nearest_atoms_Å": {"Hf": [2.22], "Zr": [2.26, 2.26], "O": [2.67]}, "guest_off_its_site_Å": 0.02, "largest_move_of_a_host_atom_Å": 0.16, "the_cell's_moment_μB": 0, "highest_filled_orbital": {"eV": -0.18, "percent_on_the_guest": 0}, "lowest_empty_orbital": {"eV": 5.51, "percent_on_the_guest": 1}}, "0": {"nearest_atoms_Å": {"Hf": [2.21], "Zr": [2.26, 2.31], "O": [2.7]}, "guest_off_its_site_Å": 0.05, "largest_move_of_a_host_atom_Å": 0.17, "the_cell's_moment_μB": 1, "moment_on_the_guest_μB": 0.01, "highest_filled_orbital": {"eV": 4.34, "percent_on_the_guest": 2}, "lowest_empty_orbital": {"eV": 5.55, "percent_on_the_guest": 0}}, "-1": {"nearest_atoms_Å": {"Zr": [2.24, 2.24]}, "guest_off_its_site_Å": 0.47, "largest_move_of_a_host_atom_Å": 0.31, "the_cell's_moment_μB": 0, "highest_filled_orbital": {"eV": 3.89, "percent_on_the_guest": 6}, "lowest_empty_orbital": {"eV": 5.47, "percent_on_the_guest": 0}}}}, "DD-RSH-CAM": {"moments_and_shares": "Hirshfeld's and Voronoi's, in our DFT code", "nearest_atoms_of_the_replaced_atom_Å": {"Zr": [2.09, 2.09], "Hf": [2.1]}, "by_charge": {"+1": {"nearest_atoms_Å": {"Hf": [2.23], "Zr": [2.26, 2.26], "O": [2.66]}, "guest_off_its_site_Å": 0.02, "largest_move_of_a_host_atom_Å": 0.16, "the_cell's_moment_μB": 0, "highest_filled_orbital": {"eV": -0.17, "percent_on_the_guest": 0}, "lowest_empty_orbital": {"eV": 6.72, "percent_on_the_guest": 0}}, "0": {"nearest_atoms_Å": {"Hf": [2.21], "Zr": [2.28, 2.29], "O": [2.68]}, "guest_off_its_site_Å": 0.04, "largest_move_of_a_host_atom_Å": 0.17, "the_cell's_moment_μB": 1, "moment_on_the_guest_μB": 0.0, "highest_filled_orbital": {"eV": 4.69, "percent_on_the_guest": 1}, "lowest_empty_orbital": {"eV": 6.69, "percent_on_the_guest": 0}}, "-1": {"nearest_atoms_Å": {"Zr": [2.24, 2.24]}, "guest_off_its_site_Å": 0.46, "largest_move_of_a_host_atom_Å": 0.3, "the_cell's_moment_μB": 0, "highest_filled_orbital": {"eV": 4.35, "percent_on_the_guest": 7}, "lowest_empty_orbital": {"eV": 6.64, "percent_on_the_guest": 1}}}}}, "structure": {"host": {"relaxed_in": "r²SCAN", "relaxed_by": "our DFT code", "cell": {"a": 6.855, "b": 6.871, "c": 3.238}, "sites": [["Hf", "2a", 0, 0, 0], ["Zr", "2c", 0.5, 0, 0.5], ["O", "4g", 0.3043, 0, 0], ["O", "4j", 0, 0.1935, 0.5]], "starting_structure": "a calculated one from the Materials Project"}, "defect_in_r²SCAN": {"supercell_vectors_Å": [[6.855, -6.871, 0.0], [-6.855, -6.871, 0.0], [0.0, 0.0, -9.715]], "the_16_nearest_atoms_from_the_guest_by_charge_Å": {"+1": [["Hf", -2.21, 0.0, 0.0], ["Zr", 1.5, 0.0, 1.7], ["Zr", 1.5, 0.0, -1.7], ["O", 2.7, 0.0, 0.0], ["O", -2.05, -1.31, 1.6], ["O", -2.05, -1.31, -1.6], ["O", -2.05, 1.32, 1.6], ["O", -2.05, 1.32, -1.6], ["O", 1.35, -2.09, 1.6], ["O", 1.35, 2.09, 1.61], ["O", 1.35, -2.09, -1.61], ["O", 1.35, 2.09, -1.61], ["O", 0.04, 0.0, 3.2], ["O", 0.04, 0.0, -3.2], ["O", -0.72, 3.45, 0.0], ["O", -0.72, -3.45, 0.0]], "0": [["Hf", -2.18, 0.0, 0.04], ["Zr", 1.51, 0.0, -1.68], ["Zr", 1.47, 0.0, 1.77], ["O", 2.74, 0.0, -0.01], ["O", -2.04, 1.32, -1.56], ["O", -2.04, -1.32, -1.56], ["O", -2.04, -1.32, 1.63], ["O", -2.05, 1.32, 1.63], ["O", 1.37, -2.1, -1.58], ["O", 1.37, 2.1, -1.58], ["O", 1.37, -2.11, 1.65], ["O", 1.37, 2.11, 1.65], ["O", 0.04, 0.0, -3.17], ["O", -0.03, 0.0, 3.27], ["O", -0.69, 3.43, 0.03], ["O", -0.69, -3.43, 0.03]]}}}, "notes": {"on all the methods": ["Charges from +1 to −1 were calculated, in a supercell of 72 atoms whose images lie 9.7 Å apart. There, at one mean-value k-point, away from Γ, VASP relaxed 37 defect structures with PBEsol, and then, with r²SCAN, the best at each charge that the defect held. A relaxation stops, often at its first step in the second functional, once it is predicted to gain under 4 meV more in the first or 8 meV in the second (16 after its first step), and that gain is counted. One that runs out of steps may have up to 50 meV left. The size correction (after Kumagai and Oba) uses a static permittivity of 27 to 32 by axis. Of the structures in PBEsol, 16 began from random distortions on the reported site, at charges of +1 and −1, and eleven of these came to no usable end. Where PBEsol left other forms near the best there, the lowest few were relaxed in r²SCAN too. That stage found no clearly lower state that is counted. Each of two sites of O had its own search through the charges. The numbers here are for the site O1, on which the defect costs least in r²SCAN, to within 0.05 eV, at a charge of 0.", "The levels on the other site are only for information, and are from r²SCAN's energies in the first supercell, counted from HSE06's valence-band top. On O2 it costs 0.04 eV less in mid-gap, and has (+1/0) at 4.82 eV.", "Only the nearest neighbours are listed, so longer bonds may be left out.", "An element's sites are numbered in the order in which the structure lists them.", "Every value leaves out spin–orbit coupling, which in r²SCAN hardly changes the host's gap.", "The host was relaxed with its symmetry kept. On a coarser k-mesh that both codes took, VASP's gap with the supercell's PAW files differs from our DFT code's in HSE06 by −0.014 eV (−0.3%), and in DD-RSH-CAM by −0.007 eV (−0.1%).", "DD-RSH-CAM's share of exact exchange comes from the electronic permittivity in r²SCAN, and wasn't made self-consistent. Fitted to the screening in the random-phase approximation on r²SCAN's bands, its inverse range is 1.44 Å⁻¹.", "The search can still miss a lower structure. In 91 settled defects of a random sample, twelve further random starting structures at each charge that they held lowered the least energy at some Fermi level by over 0.1 eV in 11, in r²SCAN's first supercell. The median of those falls was 0.4 eV (17% of the gap), and the largest 1.9 eV. Counting unstable charges too, 27 of 424 states fell by over 0.1 eV. This record's values include no such further random structures.", "To scale any error here, 0.1 eV is 1.9% of this crystal's gap in HSE06. The tests and other runs of ours that the methods' notes cite mostly used earlier builds of the programs."], "on r²SCAN": ["Aligned by the mean electrostatic potential, HSE06's valence-band top lies 0.70 eV below r²SCAN's, and its conduction-band bottom 0.42 eV above r²SCAN's, whose gap is 4.17 eV with the supercell's settings. Unless it is said below, a deep level stays put while those edges move, so its depth changes by that edge's shift.", "With r²SCAN, VASP also relaxed the states that are stable or nearly so in a larger supercell, of 144 atoms whose images lie 13.7 Å apart, and corrected them likewise. That changed their energies by −0.02 eV at +1, +0.06 eV at 0 with the electron trapped and −0.03 eV at −1. The results include those changes, while the structures and the relaxation that follows a capture are the first cell's. Any other charge takes the change of the nearest one that was repeated without a trapped carrier. Counting from the valence-band top, the first cell alone gave (+1/0) at 4.58 eV.", "At the level (+1/0) the electron is localised on and around one Zr (one with 1 F and 5 O neighbours). Its energy is taken from the orbital that it fills, in the distorted cell with that orbital empty, since r²SCAN would spread it out, and moves with the conduction-band bottom from r²SCAN to HSE06. It isn't known whether the defect can turn negative, since no starting structure put a second electron into the first one's distortion.", "At a charge of +1, it has 1 Hf at 2.21 Å and 2 Zr at 2.27 Å, where O had 1 Hf at 2.09 Å and 2 Zr at 2.10 Å. At a charge of 0 the defect has the localised electron. 49% of its orbital is on one Zr, with 29% on another Zr nearby. The first Zr's 5 bonds to O, of 1.99 to 2.10 Å, lengthen by between 0.02 and 0.10 Å, and its bond to F, of 2.27 Å, lengthens by 0.03 Å.", "At a charge of −1 it or the atoms near it can rearrange, but the best such structure that was found misses being stable by 0.04 eV where it comes nearest: it has 1 Hf at 2.14 Å and 2 Zr at 2.24 Å, where O had 1 Hf at 2.09 Å and 2 Zr at 2.10 Å, and lies 0.5 Å off the site.", "These energies put the crystal 53 meV per atom above its competing phases of other formulas, so it is taken as level with them, which narrows the chemical potentials' range or fixes them.", "At a charge of 0 the defect can capture a hole from the valence-band top, which frees 4.67 eV. The atoms then move, by 1.6 amu^½ Å in mass-weighted distance, and give 0.91 eV to phonons, so the emission peaks at 3.76 eV. Of that relaxation, 0.35 eV is the correction for the cell's size, mostly for the ions' polarisation beyond it. The motion and its forces are only those within the cell. By the forces that set off that motion, the phonons' mean energy is 78 meV, and so the Huang–Rhys factor is 12. That makes the band 0.63 eV wide at half its height in the cold, and 0.66 eV at 300 K. The two states' parabolas cross 3.9 eV up, which is the classical barrier to capture without light. Any error in HSE06's gap passes into these energies. Stiff modes rule the phonons' mean energy, so the Huang–Rhys factor is a lower bound. The hole is taken from its band's edge, though by this method it first traps itself in this crystal, by 0.34 eV, which would lower the zero-phonon line by as much. In our tests of an earlier version of this method in GaN, emission peaks were 0.15 to 0.9 eV too low, or 4 to 26% of its gap.", "By this method an electron also traps itself in the perfect crystal, by 0.37 eV, so no more than the rest of its depth binds it to the defect.", "F₂ and O₂ are taken as no richer than at 1000 K and 1 bar, and all else is at 0 K. With the Fermi level less than 4.07 eV above the valence-band top its energy is below zero, so it would form until it had pushed the Fermi level back. No growth is in equilibrium with so unstable a crystal. ", "HSE06 often makes so wide a gap too narrow, by a few tenths of an eV or, in the widest, by over 2 eV, so levels may lie further from one edge or both than is given, and one just inside the true gap may be missed. The edges' error also passes into the formation energies of charged states, and of those with a shallow or localised carrier.", "The chemical potentials rest on energies at 0 K in r²SCAN, by our DFT code, of the elements, the host and any competing phases, each relaxed within its symmetry and searched for lower magnetic states in small cells. Those phases were picked from lists of known and predicted crystals by earlier calculations and learned potentials' estimates, so one may have been missed. Unmeasured cells that seem to be only the host with a little of the guest weren't counted."], "on HSE06": ["Our DFT code then relaxed the perfect cell and four of the defect's structures in HSE06, on the same lattice. The perfect cell's atoms moved by up to 0.01 Å, which gained 0.09 eV, and the defect's structures were given the same moves beforehand. The valence-band top and the gap of 5.36 eV are HSE06's by our DFT code for the crystal's own cell, whose atoms were relaxed likewise, but on a k-mesh and with its symmetry kept. That widened the gap by 0.06 eV.", "At each structure's end our DFT code searched for a lower electronic state, with the net spin free. The atoms were held in that search, so it can miss a state that is lower only once they have moved. For the states that count it found none more than 0.03 eV lower.", "With r²SCAN, VASP also relaxed the states that are stable or nearly so in a larger supercell, of 144 atoms whose images lie 13.7 Å apart, and corrected them likewise. That changed their energies by −0.02 eV at +1, +0.06 eV at 0 and −0.03 eV at −1. HSE06 wasn't run in that cell, and its energies at those charges are given the same changes. Any other charge takes the change of the nearest one that was repeated without a trapped carrier. Where its own electron is spread and not trapped, that state takes the change of the one without it.", "As the Fermi level rises through the gap, the defect's charge goes from +1 to 0, then −1. (+1/0) lies 5.11 eV above the valence-band top and 0.25 eV below the conduction-band bottom. (0/−1) lies 5.25 eV above the valence-band top and 0.10 eV below the conduction-band bottom.", "Counting from the valence-band top, the study from r²SCAN's energies, in HSE06's gap of 5.30 eV on r²SCAN's structure, has (+1/0) at 4.67 eV. That study's energy at a charge of 0 isn't plain r²SCAN's, whose self-interaction tends to spread a carrier. The trapped electron's energy is taken from its orbital, as calculated in the same structure without that carrier.", "At a charge of +1, it has 1 Hf at 2.22 Å, 2 Zr at 2.26 Å and 1 O at 2.67 Å, where O had 2 Zr at 2.09 Å, 1 Hf at 2.10 Å and 1 O at 2.66 Å. At a charge of 0, with one unpaired electron and 73% of the atoms' spin on two Zr, it has 1 Hf at 2.21 Å and 2 Zr at 2.26 to 2.31 Å, where O had 2 Zr at 2.09 Å and 1 Hf at 2.10 Å.", "The defect's own relaxation in HSE06 gained 0.00 eV at +1, 0.01 eV at 0 and 0.01 eV at −1. With self-interaction taken out, the study in r²SCAN traps an electron 0.63 eV from the conduction-band bottom, at a charge of 0. Methods can differ by half an eV or more on such a carrier, even on one structure.", "At a charge of 0 the defect can capture a hole from the valence-band top, which frees 5.11 eV. The atoms then move, by 1.7 amu^½ Å in mass-weighted distance, and give 0.97 eV to phonons, so the emission peaks at 4.14 eV. Of that relaxation, 0.30 eV is the correction for the cell's size, mostly for the ions' polarisation beyond it. The motion and its forces are only those within the cell. By the forces that set off that motion, the phonons' mean energy is 79 meV, and so the Huang–Rhys factor is 12. That makes the band 0.65 eV wide at half its height in the cold, and 0.68 eV at 300 K. The two states' parabolas cross 4.4 eV up, which is the classical barrier to capture without light. Any error in HSE06's gap passes into these energies. Stiff modes rule the phonons' mean energy, so the Huang–Rhys factor is a lower bound. This hybrid's light, as it's calculated here, wasn't checked against measurement.", "No starting structure put a second electron into the first one's distortion, so a state with two may lie lower than any here, which would deepen its level or add one.", "The charge 0 is stable by only 0.07 eV, which is within this method's error, so it may not be stable at all. The level (0/−1) lies so near the conduction-band bottom that the charge −1 may not be stable. In the study in r²SCAN, the last electron at a charge of −1 is bound hardly more deeply, if at all, than one that traps itself in the perfect crystal, which gains 0.37 eV with its self-interaction avoided. So it may belong or pass to the host, and that charge may not be stable. HSE06 often makes so wide a gap too narrow, by a few tenths of an eV or, in the widest, by over 2 eV, so levels may lie further from one edge or both than is given, and one just inside the true gap may be missed."], "on DD-RSH-CAM": ["Our DFT code then relaxed the perfect cell and four of the defect's structures in DD-RSH-CAM, on the same lattice. The perfect cell's atoms moved by up to 0.02 Å, which gained 0.13 eV, and the defect's structures were given the same moves beforehand. The valence-band top and the gap of 6.52 eV are DD-RSH-CAM's by our DFT code for the crystal's own cell, whose atoms were relaxed likewise, but on a k-mesh and with its symmetry kept. That widened the gap by 0.09 eV. DD-RSH-CAM's share of exact exchange falls from 100% at short range to 22% at long range, which is the inverse of the crystal's electronic permittivity, and is half way between at 0.3 Å. Where a band edge is made of d levels whose shell isn't full, DD-RSH-CAM's gap can be far too wide: by 1 to 3 eV in the monoxides from MnO to NiO (Liu et al., 2020, J. Phys.: Condens. Matter 32, 015502). In our tests it is 0.7 eV too wide in TiO₂, whose shell is empty, and in LiCoO₂, whose cobalt has no moment, it is 6.5 eV where HSE06 gives 4.2.", "At each structure's end our DFT code searched for a lower electronic state, with the net spin free. The atoms were held in that search, so it can miss a state that is lower only once they have moved. For the states that count it found none more than 0.03 eV lower.", "With r²SCAN, VASP also relaxed the states that are stable or nearly so in a larger supercell, of 144 atoms whose images lie 13.7 Å apart, and corrected them likewise. That changed their energies by −0.02 eV at +1, +0.06 eV at 0 and −0.03 eV at −1. DD-RSH-CAM wasn't run in that cell, and its energies at those charges are given the same changes. Any other charge takes the change of the nearest one that was repeated without a trapped carrier. Where its own electron is spread and not trapped, that state takes the change of the one without it.", "As the Fermi level rises through the gap, the defect's charge goes from +1 to 0, then −1. (+1/0) lies 5.88 eV above the valence-band top and 0.65 eV below the conduction-band bottom. (0/−1) lies 6.16 eV above the valence-band top and 0.36 eV below the conduction-band bottom.", "Counting from the valence-band top, the study from r²SCAN's energies, in HSE06's gap of 5.3 eV, has (+1/0) at 4.67 eV. That puts (+1/0) 0.63 eV below HSE06's conduction-band bottom. That study's energy at a charge of 0 isn't plain r²SCAN's, whose self-interaction tends to spread a carrier. The trapped electron's energy is taken from its orbital, as calculated in the same structure without that carrier.", "At a charge of +1, it has 1 Hf at 2.23 Å, 2 Zr at 2.26 Å and 1 O at 2.66 Å, where O had 2 Zr at 2.09 Å, 1 Hf at 2.10 Å and 1 O at 2.65 Å. At a charge of 0, with one unpaired electron and 58% of the atoms' spin on one Zr, it has 1 Hf at 2.21 Å, 2 Zr at 2.28 Å and 1 O at 2.68 Å, where O had 2 Zr at 2.09 Å, 1 Hf at 2.10 Å and 1 O at 2.65 Å.", "The defect's own relaxation in DD-RSH-CAM gained 0.01 eV at +1, 0.10 eV at 0 and 0.02 eV at −1. With self-interaction taken out, the study in r²SCAN traps an electron 0.63 eV from the conduction-band bottom, at a charge of 0. Methods can differ by half an eV or more on such a carrier, even on one structure.", "At a charge of 0 the defect can capture a hole from the valence-band top, which frees 5.88 eV. The atoms then move, by 1.2 amu^½ Å in mass-weighted distance, and give 0.97 eV to phonons, so the emission peaks at 4.90 eV. Of that relaxation, 0.28 eV is the correction for the cell's size, mostly for the ions' polarisation beyond it. The motion and its forces are only those within the cell. By the forces that set off that motion, the phonons' mean energy is 79 meV, and so the Huang–Rhys factor is 12. That makes the band 0.65 eV wide at half its height in the cold, and 0.68 eV at 300 K. The two states' parabolas cross 6.2 eV up, which is the classical barrier to capture without light. Any error in DD-RSH-CAM's gap passes into these energies. Stiff modes rule the phonons' mean energy, so the Huang–Rhys factor is a lower bound. This hybrid's light, as it's calculated here, wasn't checked against measurement.", "No starting structure put a second electron into the first one's distortion, so a state with two may lie lower than any here, which would deepen its level or add one.", "In the study in r²SCAN, the last electron at a charge of −1 is bound hardly more deeply, if at all, than one that traps itself in the perfect crystal, which gains 0.37 eV with its self-interaction avoided. So it may belong or pass to the host, and that charge may not be stable."]}, "run_times": ["HSE06 single point, with a search for lower states, in our DFT code, 2 runs (72 atoms): 164 to 1,116 s each on 8 vCPUs (AMD EPYC, Intel Xeon).", "HSE06 relaxation, with a search for lower states, in our DFT code, 5 runs (72 atoms): 524 to 3,294 s each on 8 vCPUs (AMD EPYC, Intel Xeon).", "HSE06 band edges of the host in our DFT code (6 atoms): 9 s on 16 vCPUs (AMD EPYC).", "HSE06 relaxation of the host's own cell in our DFT code (6 atoms): 38 s on 8 vCPUs (Intel Xeon).", "HSE06 band edges of the host in our DFT code (6 atoms): 15 s on 8 vCPUs (AMD EPYC).", "DD-RSH-CAM single point, with a search for lower states, in our DFT code, 2 runs (72 atoms): 580 to 1,884 s each on 8 vCPUs (AMD EPYC, Intel Xeon).", "DD-RSH-CAM relaxation, with a search for lower states, in our DFT code, 5 runs (72 atoms): 1,367 to 3,556 s each on 8 vCPUs (AMD EPYC, Intel Xeon).", "DD-RSH-CAM band edges of the host in our DFT code (6 atoms): 15 s on 16 vCPUs (AMD EPYC).", "DD-RSH-CAM relaxation of the host's own cell in our DFT code (6 atoms): 37 s on 8 vCPUs (AMD EPYC).", "DD-RSH-CAM band edges of the host in our DFT code (6 atoms): 45 s on 8 vCPUs (Intel Xeon).", "HSE06 single point of a reference in our DFT code, 2 runs (2 atoms): 5 to 10 s each on 8 vCPUs (AMD EPYC).", "r²SCAN single point, with a search for lower states, in our DFT code, 3 runs (72 atoms): 41 to 68 s each on 8 vCPUs (AMD EPYC, Intel Xeon).", "r²SCAN single point of a reference in our DFT code, 2 runs (2 atoms): 5 to 12 s each on 8 vCPUs (AMD EPYC)."]}